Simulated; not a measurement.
{"series": "Guests making the same hops into vacancies of amorphous Ta₄₀W₃₅Si₂₅, in which only the guest changes", "guest": "Cu", "host": "amorphous Ta₄₀W₃₅Si₂₅", "what": "One Cu atom on a site of Ta or W, hopping into a vacancy of that site's element beside it. A real glass needn't diffuse by vacancies, which can close up, above all when it's warm.", "method": "Plane-wave PAW DFT in our DFT code, in neutral cells at the host's own lattice, with a Gaussian smearing of 0.1 eV and no vibrational terms. r²SCAN relaxed the atoms to about 0.025 eV/Å, and ran climbing-image elastic bands to 0.06, at the one k-point (¼, ¼, ¼) and without the program's default test that a top has only one unstable direction. Its energies are single points with a search for lower electronic states, on a shifted 2×2×2 mesh, with a smooth cutoff centred on 510 eV, and are extrapolated to no smearing. PBEsol and RPBE have the same structures, scaled to the host's volume in that functional, with no relaxation or search of their own, so a very low barrier can come out negative. They start from r²SCAN's state, or for a foreign guest from V to Ni afresh, with a moment on it.", "search": "The learned potential PET-MAD-S 1.6 tried 24 random vacancies, each with up to three of its nearest like atoms. 22 stayed open at both ends of a hop with a barrier, and each took its easiest such hop. r²SCAN ran 12 of them for the host's own atom, and these are among those that it confirmed. So they aren't a fair sample of all its sites, and probably favour that atom over a guest. A guest starts from that atom's band. The potential also relaxed three bowed paths for it, and r²SCAN ran the lowest that went another way, if that was about as low. Other neighbours' hops, and the vacancy's way back round the guest, weren't tried.", "definitions": "The substitution energy is that of exchanging a host atom for the guest, with both elements as reservoirs. It and the binding count from any lower state to which the host relaxed once its atom was put back (host_settled_by_eV). A vacancy's formation energy is against its own element too. The binding is positive where the guest makes the vacancy cheaper to form. The barrier is the path's top over its start. The activation over the host's own atom is the guest's barrier, less that atom's on the same hop and less the binding. An element's reference is its crystal, relaxed in each functional: face-centred cubic Cu; body-centred cubic Ta; body-centred cubic W. A rate is (kT/h) exp(−barrier/kT), with that prefactor assumed, for a guest that is already at the start. It ignores the hop back, and so is no rate of diffusion. Neighbours lie within 0.45 Å of the sum of the two covalent radii. Charges and volumes are Bader's, and are null where the program warned of unstable basins at or beside the guest, and for Be, whose charges proved erratic. Moments are Hirshfeld's, and in a host that is otherwise no magnet a small one on the cell alone may be an artefact. atoms_near lists those within 3.6 Å of the guest, by their x, y and z from it in Å. band is at the one k-point, and gives each image's distance of the guest from its start in Å, and its energy in eV. Of the other bands, an unfinished one was usually stopped as too high, so its top is no saddle, and one to no well ends under 0.05 eV below its top. band's_warnings are the program's own codes. estimated_change_at_a_relaxed_volume_eV comes from the pressures and the bulk modulus, and isn't included in any value.", "lab_check": "This sort of host hasn't been checked. In metallic glasses, changes between guests in the main method's mean activation over the host's own atom missed those in measured activation energies of diffusion by 105% of their size.", "known_errors": "Sites differ, and one guest's barriers in one host scatter by a median 60% of their mean. A missed path leaves a barrier too high. Twice as many bowed paths from another seed moved 48 barriers by a mean of 0.000 eV (0.0% of their mean size). Going from the one k-point to the mesh moved 1309 barriers of voids and vacancies by a mean of 0.05 eV (5% of their mean size), and a 3×3×3 mesh then moved 16 voids' barriers by a mean of 0.02 eV (1% of their mean size). VASP's r²SCAN, on the same structures, differed from 23 barriers by a mean of 0.005 eV (0.5% of their mean size). The test of a top's order left 13 voids' barriers unchanged, 12 of them in metallic glasses. Three more, in trial cells of nitrides, gave no comparison, as the repeat found a lower start. No larger cell was tried.", "the_host": {"cells": "3 periodic cells with no surface, chosen from four or five for a low energy and no strong Bragg peak, though so small a cell can be partly ordered or demixed. Learned potentials quenched them from the melt (NEP89, under 1 GPa, at about 4 and 60 K/ps). The learned PET-MAD-S 1.6 annealed each briefly and kept whichever of 570 or more local disturbances, swaps of unlike atoms among them, lowered it, and r²SCAN relaxed it to about zero stress. Such a glass can still settle further, and a deposited film can be more porous, less pure or crystalline.", "atoms_in_a_cell": {"Si": 25, "Ta": 40, "W": 35}, "in_r²SCAN_without_spin": {"density_g_cm3": 14.7, "one_cell's_rough_bulk_modulus_GPa": 240, "states_at_the_Fermi_level_per_eV_and_atom": 0.52, "mean_Bader_charges_e": {"Si": -0.92, "Ta": 0.78, "W": -0.23}}}, "over_the_hops": {"on_Ta_sites": {"substitution_energy_eV": {"count": 2, "mean": {"r²SCAN": 1.08, "PBEsol": 1.0, "RPBE": 0.94}, "r²SCAN's_range": [0.67, 1.5], "r²SCAN's_standard_error": 0.42, "methods'_agreement_beyond_0.05_eV": {"on_each_member's_sign": {"agree": 2, "disagree": 0}, "on_each_pair's_order": {"agree": 1, "disagree": 0}}}, "binding_to_the_vacancy_eV": {"count": 1, "mean": {"r²SCAN": 0.01, "PBEsol": 0.0, "RPBE": 0.04}, "methods'_agreement_beyond_0.05_eV": {"on_each_member's_sign": {"agree": 0, "disagree": 0, "too_close_to_tell": 1}}}, "barrier_eV": {"count": 1, "mean": {"r²SCAN": 0.43, "PBEsol": 0.42, "RPBE": 0.38}, "methods'_agreement_beyond_0.05_eV": {"on_each_member's_sign": {"agree": 1, "disagree": 0}}}, "activation_over_the_host's_own_atom_eV": {"count": 1, "mean": {"r²SCAN": -0.04, "PBEsol": 0.01, "RPBE": -0.08}, "methods'_agreement_beyond_0.05_eV": {"on_each_member's_sign": {"agree": 0, "disagree": 0, "too_close_to_tell": 1}}}}, "on_W_sites": {"substitution_energy_eV": {"count": 2, "mean": {"r²SCAN": 0.19, "PBEsol": 0.2, "RPBE": 0.19}, "r²SCAN's_range": [0.18, 0.2], "r²SCAN's_standard_error": 0.01, "methods'_agreement_beyond_0.05_eV": {"on_each_member's_sign": {"agree": 2, "disagree": 0}, "on_each_pair's_order": {"agree": 0, "disagree": 0, "too_close_to_tell": 1}}}, "binding_to_the_vacancy_eV": {"count": 1, "mean": {"r²SCAN": 0.31, "PBEsol": 0.36, "RPBE": 0.27}, "methods'_agreement_beyond_0.05_eV": {"on_each_member's_sign": {"agree": 1, "disagree": 0}}}, "barrier_eV": {"count": 1, "mean": {"r²SCAN": 2.11, "PBEsol": 2.14, "RPBE": 1.93}, "methods'_agreement_beyond_0.05_eV": {"on_each_member's_sign": {"agree": 1, "disagree": 0}}}, "activation_over_the_host's_own_atom_eV": {"count": 1, "mean": {"r²SCAN": -0.97, "PBEsol": -0.96, "RPBE": -0.93}, "methods'_agreement_beyond_0.05_eV": {"on_each_member's_sign": {"agree": 1, "disagree": 0}}}}}, "hops": [{"hop": 1, "cell": 1, "between_sites_of": "Ta", "barrier_eV": {"r²SCAN": 0.43, "PBEsol": 0.42, "RPBE": 0.38}, "end_over_start_eV": {"r²SCAN": -0.01, "PBEsol": -0.04, "RPBE": -0.05}, "substitution_energy_eV": {"r²SCAN": 0.67, "PBEsol": 0.61, "RPBE": 0.58}, "binding_to_the_vacancy_eV": {"r²SCAN": 0.01, "PBEsol": 0.0, "RPBE": 0.04}, "activation_over_the_host's_own_atom_eV": {"r²SCAN": -0.04, "PBEsol": 0.01, "RPBE": -0.08}, "barrier_of_the_host's_own_atom_eV": {"r²SCAN": 0.47, "PBEsol": 0.41, "RPBE": 0.42}, "vacancy's_formation_energy_with_no_guest_eV": {"r²SCAN": 3.08, "PBEsol": 3.1, "RPBE": 2.87}, "log10_of_the_hop's_rate_per_s": {"100 °C": {"r²SCAN": 7.1, "PBEsol": 7.2, "RPBE": 7.7, "spread": 0.6}, "400 °C": {"r²SCAN": 9.9, "PBEsol": 10.0, "RPBE": 10.3, "spread": 0.4}}, "in_r²SCAN": {"with_no_vacancy": {"distance_from_the_site_Å": 0.3, "neighbours": {"Si": {"count": 2, "shortest_Å": 2.36, "mean_Å": 2.41}, "Ta": {"count": 5, "shortest_Å": 2.7, "mean_Å": 2.9}, "W": {"count": 3, "shortest_Å": 2.8, "mean_Å": 2.81}}, "charge_e": -0.37, "volume_Å³": 13.3, "moment_μB": 0.0}, "at_the_start": {"neighbours": {"Si": {"count": 3, "shortest_Å": 2.44, "mean_Å": 2.52}, "Ta": {"count": 4, "shortest_Å": 2.9, "mean_Å": 2.99}, "W": {"count": 3, "shortest_Å": 2.75, "mean_Å": 2.81}}, "charge_e": -0.19, "volume_Å³": 14.0, "moment_μB": 0.0}, "at_the_top": {"neighbours": {"Si": {"count": 3, "shortest_Å": 2.4, "mean_Å": 2.59}, "Ta": {"count": 2, "shortest_Å": 2.72, "mean_Å": 2.75}, "W": {"count": 2, "shortest_Å": 2.74, "mean_Å": 2.74}}, "charge_e": -0.13, "volume_Å³": 14.8, "moment_μB": 0.0, "atoms_near": "Si -1.15 1.29 -1.66; Si 2.43 0.81 0.50; Ta 1.77 -1.70 1.17; W -2.66 0.65 0.18; W 1.21 2.08 -1.32; Si -0.22 -2.74 -0.18; Ta -1.73 -1.45 1.61; Si -1.57 1.44 2.35; Si 0.35 -0.98 3.30; Ta -1.02 3.43 0.17"}, "moving_most_across_the_top": "the guest", "at_the_end": {"neighbours": {"Si": {"count": 2, "shortest_Å": 2.51, "mean_Å": 2.53}, "Ta": {"count": 4, "shortest_Å": 2.97, "mean_Å": 3.11}, "W": {"count": 4, "shortest_Å": 2.81, "mean_Å": 2.87}}, "charge_e": -0.13, "volume_Å³": 14.6, "moment_μB": 0.0}, "jump_Å": 2.51, "neighbours_left_behind": 7, "other_atoms_that_moved_over_1_Å": [], "band": [[0.0, 0.0], [0.3, 0.09], [0.6, 0.26], [1.1, 0.4], [1.5, 0.33], [2.1, 0.11], [2.5, 0.03]], "moved_with_spin": false, "rise_in_the_cell's_pressure_from_start_to_top_GPa": 0.06, "estimated_change_at_a_relaxed_volume_eV": {"barrier": 0.0}}}, {"hop": 2, "cell": 1, "between_sites_of": "W", "no_barrier": "From both sites the guest relaxed to within 1 Å of one place, so it makes no hop between them.", "no_binding": "The guest's places with and without the vacancy are 2.5 Å apart, so the difference between two sites would count as binding.", "doubts": ["At the start, the guest lies over 1 Å from its place in the hop of the host's own atom."], "substitution_energy_eV": {"r²SCAN": 0.18, "PBEsol": 0.16, "RPBE": 0.18}, "barrier_of_the_host's_own_atom_eV": {"r²SCAN": 0.33, "PBEsol": 0.24, "RPBE": 0.26}, "vacancy's_formation_energy_with_no_guest_eV": {"r²SCAN": 2.27, "PBEsol": 2.39, "RPBE": 2.11}, "in_r²SCAN": {"with_no_vacancy": {"distance_from_the_site_Å": 0.2, "neighbours": {"Si": {"count": 3, "shortest_Å": 2.22, "mean_Å": 2.43}, "Ta": {"count": 5, "shortest_Å": 2.58, "mean_Å": 2.91}, "W": {"count": 4, "shortest_Å": 2.85, "mean_Å": 3.06}}, "charge_e": -0.49, "volume_Å³": 13.3, "moment_μB": 0.0}, "at_the_start": {"neighbours": {"Si": {"count": 1, "shortest_Å": 2.67, "mean_Å": 2.67}, "Ta": {"count": 6, "shortest_Å": 2.77, "mean_Å": 2.97}, "W": {"count": 3, "shortest_Å": 2.75, "mean_Å": 2.78}}, "charge_e": -0.37, "volume_Å³": 14.8, "moment_μB": 0.0}}}, {"hop": 3, "cell": 2, "between_sites_of": "W", "end_over_start_eV": {"r²SCAN": 0.38, "PBEsol": 0.48, "RPBE": 0.4}, "substitution_energy_eV": {"r²SCAN": 0.2, "PBEsol": 0.23, "RPBE": 0.21}, "binding_to_the_vacancy_eV": {"r²SCAN": 0.31, "PBEsol": 0.36, "RPBE": 0.27}, "activation_over_the_host's_own_atom_eV": {"r²SCAN": -0.97, "PBEsol": -0.96, "RPBE": -0.93}, "barrier_of_the_host's_own_atom_eV": {"r²SCAN": 2.77, "PBEsol": 2.74, "RPBE": 2.59}, "vacancy's_formation_energy_with_no_guest_eV": {"r²SCAN": 1.08, "PBEsol": 1.14, "RPBE": 1.03}, "log10_of_the_hop's_rate_per_s": {"100 °C": {"r²SCAN": -15.7, "PBEsol": -16.0, "RPBE": -13.1, "spread": 2.9}, "400 °C": {"r²SCAN": -2.7, "PBEsol": -2.8, "RPBE": -1.3, "spread": 1.5}}, "in_r²SCAN": {"with_no_vacancy": {"distance_from_the_site_Å": 0.2, "neighbours": {"Si": {"count": 2, "shortest_Å": 2.52, "mean_Å": 2.7}, "Ta": {"count": 6, "shortest_Å": 2.63, "mean_Å": 2.88}, "W": {"count": 4, "shortest_Å": 2.65, "mean_Å": 2.82}}, "charge_e": -0.45, "volume_Å³": 13.5, "moment_μB": 0.0}, "at_the_start": {"neighbours": {"Si": {"count": 2, "shortest_Å": 2.34, "mean_Å": 2.58}, "Ta": {"count": 6, "shortest_Å": 2.67, "mean_Å": 2.84}, "W": {"count": 3, "shortest_Å": 2.6, "mean_Å": 2.73}}, "charge_e": -0.64, "volume_Å³": 13.7, "moment_μB": 0.0, "atoms_near": "Si -0.61 -2.25 -0.26; W 1.83 0.70 1.72; Ta -1.64 0.14 -2.10; W -1.86 1.95 0.25; Ta -2.45 -0.85 1.06; Si 2.70 0.48 -0.68; Ta 2.01 -1.98 0.36; Ta 0.54 2.48 -1.29; W -0.64 0.97 2.62; Ta 1.23 -0.17 -2.61; Ta 0.00 -1.83 2.37; Si 0.43 2.95 1.23"}, "at_the_top": {"neighbours": {"Si": {"count": 2, "shortest_Å": 2.28, "mean_Å": 2.43}, "Ta": {"count": 4, "shortest_Å": 2.43, "mean_Å": 2.74}, "W": {"count": 1, "shortest_Å": 2.98, "mean_Å": 2.98}}, "charge_e": -0.52, "volume_Å³": 15.4, "moment_μB": 0.0, "atoms_near": "Si -1.16 -1.47 1.31; Ta 0.90 1.26 -1.88; Ta 1.58 -1.09 1.69; Si 2.12 1.40 0.43; Ta -2.19 1.26 -0.84; W 1.68 -1.59 -1.88; Ta -0.20 -3.27 -0.43; W 1.20 1.60 2.81; Ta 0.01 3.55 -0.15; Ta -0.92 0.07 -3.44"}, "moving_most_across_the_top": "the guest", "at_the_end": {"neighbours": {"Si": {"count": 2, "shortest_Å": 2.35, "mean_Å": 2.35}, "Ta": {"count": 6, "shortest_Å": 2.67, "mean_Å": 2.86}, "W": {"count": 2, "shortest_Å": 2.64, "mean_Å": 2.85}}, "charge_e": -0.7, "volume_Å³": 14.3, "moment_μB": 0.0}, "jump_Å": 3.13, "neighbours_left_behind": 7, "other_atoms_that_moved_over_1_Å": [], "band": [[0.0, 0.0], [0.3, 0.24], [0.7, 0.98], [1.1, 1.69], [1.6, 2.19], [2.1, 1.75], [2.4, 1.2], [2.8, 0.64], [3.1, 0.46], [3.1, 0.38]], "moved_with_spin": false, "rise_in_the_cell's_pressure_from_start_to_top_GPa": 0.85, "estimated_change_at_a_relaxed_volume_eV": {"barrier": 0.07}}}, {"hop": 4, "cell": 3, "between_sites_of": "Ta", "no_barrier": "The guest hardly rests at its start, as its path rises by under 0.05 eV, on the band or in the single points.", "no_binding": "The pair falls from its start with hardly any barrier, so that is no resting place.", "substitution_energy_eV": {"r²SCAN": 1.5, "PBEsol": 1.38, "RPBE": 1.3}, "barrier_of_the_host's_own_atom_eV": {"r²SCAN": 1.41, "PBEsol": 1.34, "RPBE": 1.25}, "vacancy's_formation_energy_with_no_guest_eV": {"r²SCAN": 2.66, "PBEsol": 2.61, "RPBE": 2.42}, "in_r²SCAN": {"with_no_vacancy": {"distance_from_the_site_Å": 0.4, "neighbours": {"Si": {"count": 4, "shortest_Å": 2.38, "mean_Å": 2.61}, "Ta": {"count": 4, "shortest_Å": 2.72, "mean_Å": 2.89}, "W": {"count": 4, "shortest_Å": 2.72, "mean_Å": 2.88}}, "charge_e": -0.2, "volume_Å³": 12.4, "moment_μB": 0.0}, "at_the_start": {"neighbours": {"Si": {"count": 4, "shortest_Å": 2.4, "mean_Å": 2.52}, "Ta": {"count": 4, "shortest_Å": 2.75, "mean_Å": 3.17}, "W": {"count": 4, "shortest_Å": 2.83, "mean_Å": 2.93}}, "charge_e": -0.06, "volume_Å³": 12.9, "moment_μB": 0.0, "atoms_near": "Si 0.98 -2.15 -0.40; Si -2.41 -0.70 -0.39; Si 1.86 0.77 1.56; Si -0.28 1.97 1.64; Ta -1.41 0.93 -2.17; W -1.85 -0.01 2.15; W 0.88 -1.66 2.17; W 0.91 -0.75 -2.62; W -2.50 1.91 0.28; Ta -1.19 -2.21 -2.04; Ta -1.54 -2.58 1.23; Si -0.72 3.15 -0.98; W 1.60 3.02 0.33; Ta 1.24 2.16 -2.36"}}}], "run_times": ["r²SCAN relaxations and elastic bands in our DFT code, for a hop into a vacancy, 2 runs (99 atoms): 34 to 38 s each on one H100.", "searches for lower electronic states, and single points in r²SCAN, PBEsol and RPBE, in our DFT code, 14 runs (99 to 100 atoms): 38 to 137 s each on one H200.", "a search for paths on the learned potential PET-MAD-S 1.6, 4 runs (99 atoms): 63 to 646 s each on 4 vCPUs (AMD EPYC).", "r²SCAN relaxations and elastic bands in our DFT code, for a hop into a vacancy, 6 runs (99 atoms): 23 to 39 s each on one H200.", "r²SCAN relaxations in our DFT code, of a guest on the host's site, 4 runs (100 atoms): 202 to 253 s each on 8 vCPUs (AMD EPYC).", "r²SCAN relaxation of an element's crystal in our DFT code, 3 runs (1 atoms): 9 to 11 s each on 8 vCPUs (AMD EPYC).", "PBEsol relaxation of an element's crystal in our DFT code, 3 runs (1 atoms): 7 to 8 s each on 8 vCPUs (AMD EPYC).", "RPBE relaxation of an element's crystal in our DFT code, 3 runs (1 atoms): 8 to 9 s each on 8 vCPUs (AMD EPYC).", "searches for lower electronic states, and single points in r²SCAN, PBEsol and RPBE, in our DFT code (100 atoms): 45 s on one H100."]}